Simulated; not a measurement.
{"formula": "VRh", "space_group": "Cmmm", "property": "phonon-limited electrical resistivity", "method": {"name": "An attempt at harmonic phonons and their coupling to the electrons by linear response in r²SCAN, without spin–orbit coupling, and then at the Boltzmann equation, whose result our own script scales to the converged plasma energy", "program": "dft", "known_error": "In our tests it gave 0.35 to 1.6 times the measured resistivities of 37 compounds, and typically 0.85 times."}, "notes": ["Its metals are perfectly ordered here, and a real alloy of them may not be. The resistivity is the ordered model's. Scattering by disorder is left out, and can far outweigh the phonons', so the disordered alloy's may be many times higher."], "caution": "Some of these results are doubtful; see the notes after them.", "values": {"resistivity_300K_microohm_cm": null}, "structure": {"cell": {"a": 5.744, "b": 6.7, "c": 2.793}, "sites": [["V", "4g", 0.2055, 0, 0], ["Rh", "4j", 0, 0.2836, 0.5]], "relaxed_in": "r²SCAN", "starting_structure": "a calculated one from the Materials Project"}, "ground_state": {"method": "r²SCAN", "program": "dft", "energy_above_hull_meV_per_atom": 0, "magnetic_order": "antiferromagnetic", "kind_of_order_is_decided_in_this_method": false}, "notes_on_the_results": {"notes": ["No value is given. The ground state has moments, which a run in PBEsol didn't keep, and this calculation is of the crystal without them.", "The run's numbers follow all the same. They may be far off.", "The DFT code relaxed the crystal again in r²SCAN, where its volume is 0.4% smaller. Linear response gave its harmonic phonons and their coupling to the electrons, on a mesh that stands for a supercell 11 Å wide. The electrons' smearing of 0.4 eV, with which the phonons were calculated, can hide a weak charge-density wave. For the sums over the Fermi surface, the phonons and their coupling were interpolated onto a much denser mesh.", "By the Boltzmann equation, phonons give a perfect crystal 18.2 μΩ cm at 300 K, as the inverse of its mean conductivity. It is 21.7 along a, 23.4 along b and 13.1 along c.", "Carriers, in r²SCAN: a plasma energy of 3.84 eV, 0.48 states per eV per atom at the Fermi level, and a root mean square speed of 0.40 × 10⁶ m/s. The plasma energy is a root mean square over directions. It is 3.34 along a, 3.15 along b and 4.80 along c.", "Scattering: λ = 0.25, and λ_tr = 0.26 with each collision counted by how much it turns the current. Half of λ_tr comes from phonons under 21.2 meV. The lifetime, by Drude's formula, is 18.3 fs.", "In μΩ cm, the resistivity is 1207 λ_tr over the square of the plasma energy in eV, times 0.94 for how fully 300 K excites the phonons, and times 0.90 for the rest: the current favours the states that scatter least, and the bands change within kT of the Fermi level. With only the temperature and the phonons' excitation changed, as in Ziman's formula, it rises by 0.376% per K at 300 K, and falls to 2.3 μΩ cm at 77 K, where that formula errs high. Half of the resistivity at 77 K comes from phonons under 18.3 meV.", "The mean free path, weighted by the current, is 11.0 nm. A square wire 8 nm wide along c, the best of three directions at right angles, would have 23.2 μΩ cm, if its walls scatter every electron diffusely. Wires in other directions may differ: in our two tests on cubic metals, they gave up to 7% more in NiAl, and about twice as much in ReO₃.", "By Drude's formula, the resistivity is scaled from the plasma energy on the Fermi surface's mesh to the converged one. The mean free path isn't scaled, and its change with the mesh isn't given. With an eighth of the points on the mesh for the Fermi surface, the resistivity comes out 2% higher, and the wire's differs by 2%. The full mesh's density of states is within 3% of the converged one. The phonons' own mesh wasn't refined. At q = (0, 1, 0), q = (0, 1, 0.5), q = (0.5, 0.5, 0) and q = (0.5, 0.5, 0.5) in the reciprocal axes of the cell that is given, where a distortion would double the primitive cell, the phonons are merely interpolated, so an instability there could be missed.", "The remaining notes are on the crystal's structure and ground state.", "The magnetic order is undecided, since the lowest states are too close to rank with confidence. DFT often gives a metal weak moments that the real one lacks, so this one's may not be real."]}, "run_times": {"this_property": ["r²SCAN single point (4 atoms, 168 k-points): 8 s on 4 vCPUs (AMD EPYC).", "r²SCAN relaxation (4 atoms, 686 k-points, 7 steps): 16 s on 4 vCPUs (AMD EPYC).", "r²SCAN relaxation (4 atoms, 4,000 k-points, 4 steps): 18 s on 16 vCPUs (AMD EPYC).", "r²SCAN DFPT electron–phonon coupling with its ground state, Boltzmann resistivity and Eliashberg equations (4 atoms, 972 k-points, 36-point q-mesh, 18,432-point fine k- and q-mesh): 29 min on 60 vCPUs (AMD EPYC).", "Together these used 29 vCPU-hours."]}}